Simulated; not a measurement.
{"what": "the O 1s, Al 2p, Ti 2p and C 1s XPS lines at a defect", "defect": "interstitial O", "place": "4.1 Å inside the electrode from interface 1", "stack": "monoclinic HfO₂(001) between Ti₃AlC(001) electrodes", "series": ["XPS lines: Interstitial O, in a stack of monoclinic HfO₂(001) between Ti₃AlC(001) electrodes, by its depth", "XPS lines: Interstitial O inside the electrode, for monoclinic HfO₂ between electrodes, by the electrode"], "model": "The clean cell has 276 atoms and an area of 132 Å², with sides of 11.5 and 11.6 Å. It repeats the electrode and the oxide with no vacuum, so it's a shorted capacitor with two interfaces, whose outer planes of metal are 18.8 Å apart. The electrode is 5 atomic planes of cubic antiperovskite Ti₃AlC(001), ending in its planes of Ti and Al, as a stand-in for TiAlC. It's strained by −1.7% and −3.0% in the plane, to fit the oxide, which has r²SCAN's lattice. The oxide has its exact formula, with no further oxygen for the electrode. From interface 1 to 2, its planes of 10 cations have 10, 20, 20, 20, 20, 20 and 10 O atoms before, between and after them. The learned potential PET-MAD annealed its faces from 2200 K, with springs that kept the electrode whole and the layers from mixing. r²SCAN took the lowest of 2 such stacks, tried 14 local disturbances on it (none of the last round lowered it by over 0.06 eV), and relaxed its atoms and period. It is one model, and a real interface has many structures.", "method": "XPS binding energies by ΔSCF in VASP 6.6.1, with plane waves to 420 eV and PAW potentials, in the meta-GGA r²SCAN, the meta-GGA LAK and the GGA PBEsol, each self-consistent. A binding energy is the total energy with one core electron taken from one atom, less the ground state's, with the atoms held. The valence electrons relax about the hole. The hole is spherical and has no spin, and the other core electrons are frozen, so there are no multiplets, spin–orbit splittings, satellites or widths. The structures were relaxed beforehand in our DFT code's r²SCAN. The runs have the one k-point (¼, ¼, 0), 0.2 eV of Gaussian smearing and no spin. The electron goes to the Fermi level, so the cell stays neutral. The hole's periodic images are removed by this study's own model of a Gaussian charge between grounded plates, with the oxide's calculated optical permittivity. The metal's electrons screen the hole, partly on its own atom, whose gain is counted in the bands within about 1 eV of the Fermi level. Holes are made only in the metal and within about 5.5 Å of it, since in so small a cell a further one and its images can pull the oxide's conduction band down to the Fermi level. The defect has the lowest form that a search found near its site, from starts that were built by rule or proposed by learned potentials. It's named as it was built, and its bonds show what it became. Only a few of the added and near atoms have a hole. Most near ones were picked for a bond to an added atom or for the largest change of their potential in our DFT code, so they aren't typical. The Fermi level sets its charge. Its own images are removed by that model too, with the static permittivity and a charge that is fitted to the far atoms' levels. The PAW files are Al_GW, C, Hf_sv_GW, O and Ti_sv. Where mixing didn't settle, a run went on by direct minimisation, and any error from FEXCP is that first try's.", "known_errors": "Against measurements, this study's HSE06 values (r²SCAN's at metals) were off on average by 0.32 eV (28.4%) in 55 shifts of atoms at interfaces or defects (with the right sign in 50 of the 51 of 0.3 eV or more), 0.33 eV (12.1%) in 16 shifts between layers (with the right sign in 16 of the 16 of 0.3 eV or more) and 0.42 eV (42% of a typical shift of 1 eV) in 38 lines counted from another element's or from a metal's Fermi level. Our marks are 25% with nine right signs in ten for each of the first two groups, and 0.5 eV for the third. By those, the first misses. Without GeO₂'s values, whose miss led us to change Ge's PAW file, the first group was 0.29 eV (26.6%) off, and the first misses. 49 more measured values have no calculated one. A measured peak's assignment to a bonding is itself often inferred, and some were measured on another shell, as Ga's and Ge's 3d. Of the shifts in the first two groups, O's 12 were 0.50 eV (32.1%) off. As a test of the frozen core, HSE06's shifts between gas molecules were set against all-electron ΔSCF in PySCF: O 1s was, on average over 15 shifts, 0.02 eV (1%) off; Al 2p was, on average over 2 shifts, 0.15 eV (12%) off; Ti 2p was, in one shift, 0.29 eV (7%) too large; C 1s was, on average over 6 shifts, 0.09 eV (2%) off, mostly too large. The oxide's binding energies include this model's interface dipole, and are probably too high: against 18 measurements, such stacks' barriers for electrons in our DFT code's HSE06 were 0.8 eV off on average (25%) with oxidised interfaces and 1.3 eV (42%) with stoichiometric ones, mostly too low. In r²SCAN, in two stacks on Ru, a 4 × 4 mesh of k-points lowered the metal's line by 0.12 to 0.13 eV, which can be most of a metal atom's shift, and six of the oxide's by up to 0.06 eV (6% of a shift of 1 eV). In four stacks, twice the area moved eight of the oxide's lines by −0.07 to +0.12 eV. It raised most those whose hole draws part of an electron into the oxide, as happens where the barrier is low. ", "notes": ["With spin, our DFT code's r²SCAN gives some of the clean stack's atoms moments of up to 0.7 μB, which these runs lack."], "conventions": "A shift is positive where the binding energy is higher, and counts from a layer's mean line in the clean stack: O 1s from that of the monoclinic HfO₂(001) and Al 2p, Ti 2p and C 1s from that of the electrode. A mean line is that of the layer's regular inner atoms, with their mean initial state and the mean screening of up to three of them. In the oxide they are those 3 to 5.5 Å from the metal, which screens them more than it would a thick film, and so unevenly that this zero is uncertain by a few tenths of an eV. A shift's initial-state part is that of the core's Kohn–Sham level in the ground state, and its final-state part is the rest, which comes from how the hole is screened. Each binding energy is calculated as a difference from the same line in a gas, and put on an absolute scale by the measured O 1s at 539.9 eV in H₂O (as given in Huang, J. Chem. Theory Comput., 20, 7990, 2024), Al 2p at 79.33 eV in Al(C₅H₇O₂)₃ (as given in Schaaf, Lawrence Berkeley Laboratory preprint LBL-4176, 1975, on an old scale that is probably about 0.2 eV low), Ti 2p₃/₂ at 465.4 eV in TiCl₄ (as given in Kahk, Faraday Discuss., 236, 364, 2022) and C 1s at 290.91 eV in CH₄ (as given in Huang, J. Chem. Theory Comput., 20, 7990, 2024). A shift uses no measured value. Bader charges are our DFT code's, in r²SCAN, without the hole. Atoms keep their numbers in the clean stack. A depth counts from the plane that divides two layers, which an interface's own atoms can lie on either side of. Added atoms follow the last. A change is an atom's binding energy with the defect, less its own in the clean stack. Places in Å count from the defect's centre, with z across the layers.", "mean_lines_of_the_clean_stack": [{"line": "Ti 2p", "layer": "electrode", "inner_atoms": 10, "of_which_a_hole_counts_in_the_mean": 1, "shift_eV": "the zero", "Ti 2p₃/₂ binding energy from the Fermi level, eV": {"r²SCAN": 454.18, "LAK": 454.11, "PBEsol": 454.59}, "standard_deviation_of_their_initial_state_shifts_in_PBEsol_eV": 0.14}, {"line": "Al 2p", "layer": "electrode", "inner_atoms": 8, "of_which_a_hole_counts_in_the_mean": 1, "shift_eV": "the zero", "Al 2p binding energy from the Fermi level, eV": {"r²SCAN": 72.07, "LAK": 72.11, "PBEsol": 72.38}, "standard_deviation_of_their_initial_state_shifts_in_PBEsol_eV": 0.1}, {"line": "C 1s", "layer": "electrode", "inner_atoms": 16, "of_which_a_hole_counts_in_the_mean": 1, "shift_eV": "the zero", "C 1s binding energy from the Fermi level, eV": {"r²SCAN": 281.98, "LAK": 282.0, "PBEsol": 282.34}, "standard_deviation_of_their_initial_state_shifts_in_PBEsol_eV": 0.04}, {"line": "O 1s", "layer": "monoclinic HfO₂(001)", "inner_atoms": 40, "of_which_a_hole_counts_in_the_mean": 3, "shift_eV": "the zero", "O 1s binding energy from the Fermi level, eV": {"r²SCAN": 531.75, "LAK": 531.73, "PBEsol": 531.76}, "standard_deviation_of_their_initial_state_shifts_in_PBEsol_eV": 0.21, "part of the line that is screening by the other layers, in the continuum model, eV": -0.27}], "the_same_atoms_in_the_clean_stack": [{"atom": "Al56", "place": "4.1 Å into the electrode from the electrode's outer plane at interface 1", "bonds_angstrom": {"Ti50": 2.787, "Ti42": 2.807, "Ti55": 2.817, "Ti52": 2.842, "Ti20": 2.848, "Ti60": 2.887, "Ti79": 2.891, "Ti39": 2.902, "Ti19": 3.015, "Ti59": 3.04, "Ti74": 3.053, "Ti34": 3.071}, "bader_charge": -1.37, "Al 2p shift, eV": {"r²SCAN": -0.09, "LAK": -0.09, "PBEsol": -0.09}, "parts_of_PBEsol's_shift_eV": {"initial_state": -0.09, "final_state": 0.0}, "Al 2p binding energy from the Fermi level, eV": {"r²SCAN": 71.99, "LAK": 72.01, "PBEsol": 72.29}}, {"atom": "Ti20", "place": "2.1 Å into the electrode from the electrode's outer plane at interface 2", "bonds_angstrom": {"C21": 2.023, "C36": 2.024, "Al3": 2.768, "Al56": 2.848, "Al43": 2.932, "Al16": 2.933}, "bader_charge": 1.24, "Ti 2p shift, eV": {"r²SCAN": -0.17, "LAK": -0.17, "PBEsol": -0.17}, "parts_of_PBEsol's_shift_eV": {"initial_state": -0.26, "final_state": 0.09}, "Ti 2p₃/₂ binding energy from the Fermi level, eV": {"r²SCAN": 454.01, "LAK": 453.94, "PBEsol": 454.41}}, {"atom": "C61", "place": "1.9 Å into the electrode from the electrode's outer plane at interface 1", "bonds_angstrom": {"Ti69": 2.014, "Ti60": 2.038, "Ti59": 2.046, "Ti62": 2.051, "Ti42": 2.171, "Ti82": 2.197}, "bader_charge": -2.29, "C 1s shift, eV": {"r²SCAN": 0.07, "LAK": 0.06, "PBEsol": 0.07}, "parts_of_PBEsol's_shift_eV": {"initial_state": 0.09, "final_state": -0.02}, "C 1s binding energy from the Fermi level, eV": {"r²SCAN": 282.06, "LAK": 282.07, "PBEsol": 282.42}}], "with_the_defect": [{"place": "4.1 Å into the electrode from the electrode's outer plane at interface 1", "new_bonds_angstrom": {"Ti20–O277": 2.05, "Ti42–O277": 2.04, "Ti52–O277": 2.03, "Al56–O277": 1.83, "Ti60–O277": 2.06}, "atoms_with_a_hole": [{"atom": "O277", "which": "added", "place": "4.1 Å into the electrode from the electrode's outer plane at interface 1", "bonds_angstrom": {"Al56": 1.826, "Ti52": 2.034, "Ti42": 2.036, "Ti20": 2.052, "Ti60": 2.063}, "bader_charge": -1.63, "O 1s shift, eV": {"r²SCAN": -0.1, "LAK": -0.23, "PBEsol": 0.06}, "parts_of_PBEsol's_shift_eV": {"initial_state": 0.52, "final_state": -0.46}, "O 1s binding energy from the Fermi level, eV": {"r²SCAN": 531.65, "LAK": 531.5, "PBEsol": 531.82}}, {"atom": "Al56", "which": "bonded to the added O", "place": "4.1 Å into the electrode from the electrode's outer plane at interface 1", "bonds_angstrom": {"O277": 1.826, "Ti50": 2.668, "Ti55": 2.683, "Ti39": 2.75, "Ti79": 2.753, "Ti19": 3.099, "Ti59": 3.149, "Ti34": 3.163, "Ti74": 3.163}, "bader_charge": -0.5, "Al 2p shift, eV": {"r²SCAN": 0.48, "LAK": 0.46, "PBEsol": 0.42}, "parts_of_PBEsol's_shift_eV": {"initial_state": 0.31, "final_state": 0.11}, "Al 2p binding energy from the Fermi level, eV": {"r²SCAN": 72.55, "LAK": 72.56, "PBEsol": 72.8}, "change_eV": {"r²SCAN": 0.56, "LAK": 0.55, "PBEsol": 0.51}, "parts_of_PBEsol's_change_eV": {"initial_state": 0.41, "final_state": 0.1}}, {"atom": "Ti20", "which": "bonded to the added O", "place": "2.2 Å into the electrode from the electrode's outer plane at interface 2", "bonds_angstrom": {"C21": 2.024, "C36": 2.025, "O277": 2.052, "Al3": 2.826, "Al16": 2.911}, "bader_charge": 1.37, "Ti 2p shift, eV": {"r²SCAN": 0.12, "LAK": 0.12, "PBEsol": 0.1}, "parts_of_PBEsol's_shift_eV": {"initial_state": -0.03, "final_state": 0.13}, "Ti 2p₃/₂ binding energy from the Fermi level, eV": {"r²SCAN": 454.3, "LAK": 454.23, "PBEsol": 454.69}, "change_eV": {"r²SCAN": 0.29, "LAK": 0.29, "PBEsol": 0.27}, "parts_of_PBEsol's_change_eV": {"initial_state": 0.23, "final_state": 0.04}}, {"atom": "C61", "which": "3.0 Å from the defect's centre", "place": "1.9 Å into the electrode from the electrode's outer plane at interface 1", "bonds_angstrom": {"Ti69": 2.018, "Ti60": 2.044, "Ti59": 2.058, "Ti62": 2.066, "Ti42": 2.173, "Ti82": 2.205}, "bader_charge": -2.27, "C 1s shift, eV": {"r²SCAN": 0.12, "LAK": 0.11, "PBEsol": 0.12}, "parts_of_PBEsol's_shift_eV": {"initial_state": 0.15, "final_state": -0.03}, "C 1s binding energy from the Fermi level, eV": {"r²SCAN": 282.1, "LAK": 282.11, "PBEsol": 282.46}, "change_eV": {"r²SCAN": 0.05, "LAK": 0.05, "PBEsol": 0.05}, "parts_of_PBEsol's_change_eV": {"initial_state": 0.06, "final_state": -0.01}}], "near_atoms_angstrom": {"O277": [0.0, 0.0, 0.0], "Al56": [1.28, 1.3, -0.02], "Ti52": [1.21, -1.64, -0.04], "Ti42": [-1.62, 1.24, 0.02], "Ti20": [-0.22, -0.2, -2.03], "Ti60": [-0.22, -0.22, 2.04], "Al43": [-1.88, -1.88, -0.03], "C76": [1.11, -1.74, 2.07], "C21": [-1.71, 1.16, -2.12], "C36": [1.11, -1.72, -2.14], "C61": [-1.72, 1.16, 2.19], "Ti74": [2.63, -0.34, 2.33], "Ti19": [-0.32, 2.65, -2.3], "Ti59": [-0.35, 2.69, 2.29], "Ti34": [2.64, -0.35, -2.35], "Ti22": [-3.15, -0.31, -1.95], "Ti62": [-3.13, -0.34, 1.98]}, "PBEsol's initial-state changes of the near atoms' lines, with no hole, eV": {"Al56 2p": 0.41, "Ti52 2p": 0.16, "Ti42 2p": 0.18, "Ti20 2p": 0.23, "Ti60 2p": 0.23, "Al43 2p": 0.06, "C76 1s": 0.04, "C21 1s": 0.05, "C36 1s": 0.05, "C61 1s": 0.06, "Ti74 2p": -0.03, "Ti19 2p": -0.04, "Ti59 2p": 0.0, "Ti34 2p": -0.04, "Ti22 2p": 0.02, "Ti62 2p": 0.01}}], "agreement_of_the_functionals_on_the_changes": {"margin": 0.1, "all methods": {"on_each_atom's_sign": {"agree": 2, "disagree": 0, "too_close_to_tell": 1}, "on_each_pair's_order": {"agree": 3, "disagree": 0}}, "LAK against r²SCAN": {"on_each_atom's_sign": {"agree": 2, "disagree": 0, "too_close_to_tell": 1}, "on_each_pair's_order": {"agree": 3, "disagree": 0}, "mean_difference": -0.00333, "mean_absolute_difference_as_percent_of_the_mean_size": 1.1, "mean_absolute_difference_in_changes_between_atoms_as_percent_of_their_mean_size": 2.0}, "PBEsol against r²SCAN": {"on_each_atom's_sign": {"agree": 2, "disagree": 0, "too_close_to_tell": 1}, "on_each_pair's_order": {"agree": 3, "disagree": 0}, "mean_difference": -0.0233, "mean_absolute_difference_as_percent_of_the_mean_size": 7.8, "mean_absolute_difference_in_changes_between_atoms_as_percent_of_their_mean_size": 9.8}}, "median minutes for one hole on 32 CPUs, with each functional starting from the last one's orbitals": {"PBEsol": 22.5, "r²SCAN": 14.8, "LAK": 15.0}, "run_times": ["single points of the ground state in VASP, in PBEsol, then r²SCAN, then LAK, 2 runs (276 to 277 atoms): 2,545 to 4,278 s each on 32 vCPUs (AMD EPYC, Intel Xeon).", "single points with a core hole in VASP, in PBEsol, then r²SCAN, then LAK, 13 runs (276 to 277 atoms): 2,118 to 5,839 s each on 32 vCPUs (AMD EPYC)."]}